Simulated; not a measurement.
{"material": "Au(111) on V₂C(111) (ζ-Fe₂N structure)", "family": "metal films on conducting carbides and nitrides", "design": {"metal": "Au(111)", "substrate": "V2C(111)"}, "interface": "Au(111) on V₂C(111) (ζ-Fe₂N structure)", "metal_structure": "fcc", "model": "A clean film on a clean face, at 0 K. It is strained to a common cell with at least six of its atoms to a layer, and never to a smaller one or a multiple of that, even where the two lattices match, so it usually meets the face at many different sites. The work of adhesion is the work to part them, or twice the metal's surface energy if that is less. The contact angle follows from it by the Young–Dupré equation.", "method": "r²SCAN+rVV10 with PAW at 450 eV, in the DFT code. The learned potential PET-MAD searched for the face's reconstruction and the film's placing, and DFT relaxed the lowest that it found, with the ceramic's lower half held and the film's outer layers rigid. There is no dipole correction. Each material's crystal and surface energy, and an insulator's band edges, were calculated once beforehand, and aren't among this design's timed runs.", "check_against_measurements": {"summary": "The work of adhesion was compared with published wetting, mostly read at second hand (Samsonov 1980, Xiao 1996, Nicholas 1998, Frage 2002, and others). Nearly all is of liquid drops, whose works were divided by 0.78, the median ratio of the liquids' measured tensions to the calculated surface energies. Only six pairs on these crystals were scored, too few for a verdict. Changes between Ag, Cu, Co and Ni on TiN were 0.89 J/m² off, against 1.68 for predicting none. The one change of substrate was 2.7 J/m² off, against a single doubtful angle for Co on ZrN, so the least change is supported only for a change of metal. On TiN and TiC, Ag, Cu, Co and Sn came out 0.5 to 1.2 J/m² too high. Pairs that reacted in the laboratory or were disputed were left out, though some are allowed here, such as Co on TiC. The angle was not scored, and the height is unchecked. Those six are all on the rock salt structure. Two that were found later, Cu on Mo₂C and Ag on Ti₂SnC, were missed by 0.1 and 0.2 J/m². The second was calculated to wet fully, so its value is just twice silver's surface energy. The other structures are unchecked, as are films of Sb, Bi and compounds.", "properties": {"work of adhesion": {"bar": "missed, with an error in a change of 1.30 J/m² where at most 0.45 was allowed, on 4 independent changes where 8 were needed", "least_change_taken_as_resolved": "1.5 J/m²"}}}, "caution": "Some of these results are doubtful; see the notes after them.", "work_of_adhesion_J_per_m2": 2.45, "work_to_part_J_per_m2": 2.83, "work_to_part_before_sides_relax_J_per_m2": 3.52, "work_to_part_by_PET_MAD_J_per_m2": 2.2, "given_back_as_sides_relax_J_per_m2": {"film": 0.5, "ceramic": 0.19}, "contact_angle_degrees": 0, "metal_surface_energy_J_per_m2": 1.22, "ceramic_surface_energy_mean_of_both_faces_J_per_m2": 3.33, "first_layer_above_highest_ceramic_atom_angstrom": 1.55, "first_layer_to_nearest_ceramic_atom": {"Au–V": {"least_angstrom": 2.6, "mean_angstrom": 2.71, "film_atoms": 12, "film_atoms_near_the_least": 12, "near_means_within_angstrom": 0.35}, "Au–C": {"least_angstrom": 2.24, "mean_angstrom": 3.06, "film_atoms": 12, "film_atoms_near_the_least": 3, "near_means_within_angstrom": 0.35}}, "in_the_top_angstrom_of_a_cell_of_the_bare_face": "3 V and 2 C", "area_angstrom2": 89.2, "film_principal_strains": [0.0657, -0.0419], "angle_as_laid_between_film_shortest_in_plane_bond_and_face_shortest_repeat_degrees": 21.1, "k_mesh": [4, 2, 1], "crystals": ["V₂C is indexed in Pbcn, with a = 4.503 Å, b = 5.727 Å, c = 4.994 Å, as DFT relaxed it. It started from the Crystallography Open Database's entry 1533881, which PET-MAD relaxed first."], "structure_relaxed_by_PET_MAD": {"cell_angstrom": [[3.709, 6.632, 0.0], [-9.74, 6.632, 0.0], [0.0, 0.0, 28.123]], "elements": ["V", "V", "V", "V", "V", "V", "C", "C", "C", "C", "V", "V", "V", "V", "C", "C", "C", "C", "V", "V", "V", "V", "V", "V", "V", "V", "V", "V", "V", "V", "C", "C", "C", "C", "V", "V", "V", "V", "C", "C", "C", "C", "V", "V", "V", "V", "V", "V", "V", "V", "V", "V", "V", "V", "C", "C", "C", "C", "V", "V", "V", "V", "C", "C", "C", "C", "V", "V", "V", "V", "V", "V", "Au", "Au", "Au", "Au", "Au", "Au", "Au", "Au", "Au", "Au", "Au", "Au", "Au", "Au", "Au", "Au", "Au", "Au", "Au", "Au", "Au", "Au", "Au", "Au", "Au", "Au", "Au", "Au", "Au", "Au", "Au", "Au", "Au", "Au", "Au", "Au", "Au", "Au", "Au", "Au", "Au", "Au", "Au", "Au", "Au", "Au", "Au", "Au"], "positions_angstrom": [[-7.192, 7.407, 5.5], [-0.468, 7.407, 5.5], [-4.472, 7.047, 6.039], [2.252, 7.047, 6.039], [-2.371, 5.203, 6.28], [-5.387, 11.836, 6.28], [2.402, 5.074, 6.149], [-4.323, 5.074, 6.149], [-5.81, 8.563, 6.113], [-2.794, 1.931, 6.113], [0.477, 4.966, 6.545], [-6.247, 4.966, 6.545], [-7.229, 9.832, 6.836], [-4.214, 3.2, 6.836], [0.526, 3.021, 6.844], [-2.49, 9.653, 6.844], [-0.94, 6.359, 6.992], [-7.665, 6.359, 6.992], [-4.44, 9.604, 7.198], [-1.425, 2.971, 7.198], [-9.109, 7.741, 7.429], [-2.384, 7.741, 7.429], [-6.271, 7.47, 7.928], [0.453, 7.47, 7.928], [2.506, 5.711, 8.219], [-4.218, 5.711, 8.219], [-1.366, 5.434, 8.692], [-4.381, 12.066, 8.692], [0.711, 3.531, 8.929], [-2.304, 10.163, 8.929], [-1.274, 3.458, 9.151], [-4.289, 10.09, 9.151], [-9.506, 6.774, 9.151], [-2.782, 6.774, 9.151], [-6.274, 9.933, 9.323], [-3.259, 3.301, 9.323], [-4.162, 8.17, 9.71], [-1.155, 1.535, 9.676], [2.091, 4.674, 9.892], [-4.636, 4.665, 9.906], [-6.138, 7.989, 9.88], [0.572, 7.988, 9.867], [-8.118, 7.906, 10.106], [-1.406, 7.908, 10.104], [0.702, 6.025, 10.39], [-6.028, 6.022, 10.396], [-6.237, 12.403, 10.828], [-3.224, 5.765, 10.83], [-1.167, 4.035, 11.082], [-4.187, 10.688, 11.082], [1.67, 3.739, 11.616], [-5.064, 3.736, 11.65], [-6.04, 8.488, 11.82], [0.697, 8.502, 11.791], [0.243, 5.096, 12.089], [-6.506, 5.103, 12.092], [-7.994, 8.426, 12.106], [-1.301, 8.422, 12.103], [-0.219, 1.598, 12.23], [-3.249, 8.244, 12.315], [-1.198, 6.456, 12.546], [-7.921, 6.503, 12.624], [-4.697, 9.621, 12.746], [-1.651, 2.905, 12.742], [-6.188, 12.99, 12.845], [-3.146, 6.337, 12.85], [1.604, 6.269, 13.068], [-5.087, 6.208, 13.037], [-6.05, 11.049, 13.151], [-2.907, 4.389, 13.206], [-0.246, 3.914, 13.564], [-3.429, 10.752, 13.669], [-7.992, 16.531, 15.598], [-4.241, 20.222, 15.699], [-4.146, 17.38, 15.07], [-10.797, 17.569, 15.05], [-6.294, 21.571, 14.336], [-6.799, 19.029, 15.326], [-12.983, 19.664, 15.151], [-8.939, 22.456, 15.775], [-9.482, 19.866, 15.419], [-15.319, 21.57, 15.034], [-11.205, 24.479, 15.728], [-11.505, 21.821, 14.615], [-5.981, 16.554, 17.728], [-6.239, 13.829, 17.852], [-3.286, 17.744, 17.871], [-8.509, 18.228, 17.809], [-8.899, 15.41, 17.933], [-5.689, 19.3, 17.927], [-10.931, 19.968, 17.809], [-11.26, 17.164, 17.858], [-8.015, 20.96, 17.876], [-13.251, 21.69, 17.118], [-13.598, 18.934, 17.915], [-10.616, 22.738, 17.967], [-4.872, 17.828, 20.255], [-5.296, 15.064, 20.255], [-5.721, 12.301, 20.255], [-7.307, 19.486, 20.255], [-7.731, 16.722, 20.255], [-8.156, 13.959, 20.255], [-9.742, 21.144, 20.255], [-10.166, 18.38, 20.255], [-10.591, 15.617, 20.255], [-12.177, 22.802, 20.255], [-12.601, 20.038, 20.255], [-13.026, 17.275, 20.255], [-7.061, 15.248, 22.623], [-3.777, 19.117, 22.623], [-4.202, 16.354, 22.623], [-9.496, 16.906, 22.623], [-6.212, 20.775, 22.623], [-6.637, 18.012, 22.623], [-11.931, 18.565, 22.623], [-8.647, 22.433, 22.623], [-9.072, 19.67, 22.623], [-14.366, 20.223, 22.623], [-11.082, 24.091, 22.623], [-11.507, 21.328, 22.623]]}, "structure_relaxed_by_DFT": {"cell_angstrom": [[3.709, 6.632, 0.0], [-9.74, 6.632, 0.0], [0.0, 0.0, 28.123]], "elements": ["V", "V", "V", "V", "V", "V", "C", "C", "C", "C", "V", "V", "V", "V", "C", "C", "C", "C", "V", "V", "V", "V", "V", "V", "V", "V", "V", "V", "V", "V", "C", "C", "C", "C", "V", "V", "V", "V", "C", "C", "C", "C", "V", "V", "V", "V", "V", "V", "V", "V", "V", "V", "V", "V", "C", "C", "C", "C", "V", "V", "V", "V", "C", "C", "C", "C", "V", "V", "V", "V", "V", "V", "Au", "Au", "Au", "Au", "Au", "Au", "Au", "Au", "Au", "Au", "Au", "Au", "Au", "Au", "Au", "Au", "Au", "Au", "Au", "Au", "Au", "Au", "Au", "Au", "Au", "Au", "Au", "Au", "Au", "Au", "Au", "Au", "Au", "Au", "Au", "Au", "Au", "Au", "Au", "Au", "Au", "Au", "Au", "Au", "Au", "Au", "Au", "Au"], "positions_angstrom": [[-7.192, 7.407, 5.5], [-0.468, 7.407, 5.5], [-4.472, 7.047, 6.039], [2.252, 7.047, 6.039], [-2.371, 5.203, 6.28], [-5.387, 11.836, 6.28], [2.402, 5.074, 6.149], [-4.323, 5.074, 6.149], [-5.81, 8.563, 6.113], [-2.794, 1.931, 6.113], [0.477, 4.966, 6.545], [-6.247, 4.966, 6.545], [-7.229, 9.832, 6.836], [-4.214, 3.2, 6.836], [0.526, 3.021, 6.844], [-2.49, 9.653, 6.844], [-0.94, 6.359, 6.992], [-7.665, 6.359, 6.992], [-4.44, 9.604, 7.198], [-1.425, 2.971, 7.198], [-9.109, 7.741, 7.429], [-2.384, 7.741, 7.429], [-6.271, 7.47, 7.928], [0.453, 7.47, 7.928], [2.506, 5.711, 8.219], [-4.218, 5.711, 8.219], [-1.366, 5.434, 8.692], [-4.381, 12.066, 8.692], [0.711, 3.531, 8.929], [-2.304, 10.163, 8.929], [-1.274, 3.458, 9.151], [-4.289, 10.09, 9.151], [-9.506, 6.774, 9.151], [-2.782, 6.774, 9.151], [-6.274, 9.933, 9.323], [-3.259, 3.301, 9.323], [-4.159, 8.173, 9.699], [-1.156, 1.534, 9.661], [2.089, 4.684, 9.879], [-4.638, 4.676, 9.898], [-6.136, 8.003, 9.873], [0.572, 8.006, 9.862], [-8.122, 7.93, 10.066], [-1.411, 7.931, 10.078], [0.685, 6.035, 10.358], [-6.036, 6.035, 10.372], [-6.229, 12.392, 10.798], [-3.208, 5.751, 10.808], [-1.153, 4.052, 11.056], [-4.191, 10.709, 11.073], [1.677, 3.733, 11.587], [-5.06, 3.732, 11.632], [-6.044, 8.493, 11.816], [0.707, 8.486, 11.792], [0.251, 5.097, 12.065], [-6.516, 5.123, 12.068], [-7.999, 8.421, 12.099], [-1.288, 8.411, 12.112], [-0.222, 1.601, 12.217], [-3.244, 8.253, 12.273], [-1.205, 6.449, 12.54], [-7.937, 6.529, 12.656], [-4.696, 9.625, 12.759], [-1.657, 2.93, 12.725], [-6.194, 13.0, 12.804], [-3.157, 6.369, 12.858], [1.6, 6.237, 13.033], [-5.125, 6.227, 12.982], [-6.065, 11.058, 13.111], [-2.95, 4.4, 13.133], [-0.229, 3.899, 13.543], [-3.357, 10.725, 13.618], [-8.03, 16.553, 15.496], [-4.261, 20.345, 15.574], [-4.137, 17.477, 15.076], [-10.773, 17.657, 15.075], [-6.437, 21.67, 14.295], [-6.73, 19.052, 15.275], [-12.913, 19.676, 15.122], [-8.902, 22.484, 15.696], [-9.372, 19.934, 15.156], [-15.271, 21.602, 15.048], [-11.183, 24.527, 15.668], [-11.54, 21.9, 14.598], [-5.979, 16.527, 17.6], [-6.203, 13.79, 17.701], [-3.256, 17.73, 17.772], [-8.484, 18.216, 17.68], [-8.895, 15.393, 17.802], [-5.64, 19.278, 17.806], [-10.846, 19.944, 17.578], [-11.237, 17.14, 17.78], [-7.982, 20.923, 17.74], [-13.226, 21.67, 17.109], [-13.53, 18.92, 17.804], [-10.598, 22.712, 17.818], [-4.837, 17.827, 20.066], [-5.261, 15.063, 20.066], [-5.686, 12.3, 20.066], [-7.272, 19.485, 20.066], [-7.696, 16.721, 20.066], [-8.121, 13.958, 20.066], [-9.707, 21.143, 20.066], [-10.131, 18.379, 20.066], [-10.556, 15.616, 20.066], [-12.142, 22.801, 20.066], [-12.566, 20.038, 20.066], [-12.991, 17.274, 20.066], [-7.026, 15.248, 22.434], [-3.742, 19.116, 22.434], [-4.167, 16.353, 22.434], [-9.461, 16.906, 22.434], [-6.177, 20.774, 22.434], [-6.602, 18.011, 22.434], [-11.896, 18.564, 22.434], [-8.612, 22.432, 22.434], [-9.037, 19.669, 22.434], [-14.331, 20.222, 22.434], [-11.047, 24.09, 22.434], [-11.472, 21.327, 22.434]]}, "work_of_adhesion_is_capped": "The calculated work to part is larger than the metal's own work of cohesion, so the work of adhesion is the latter. The work to part is the interface's, and a margin of under about 0.1 J/m² doesn't settle which would break first.", "notes_on_the_results": {"warnings": ["The first layer's atoms have moved sideways against one another by 0.6 Å in rms, so that layer has turned or rearranged under the rest of the film, and the results are for that structure. In PET-MAD this placing takes 2.20 J/m² to part, against a median of 2.17 for all 16.", "The first layer has been pulled out of shape. For 1 of its 12 Au, the nearest atom of the film's other layers is 3.74 Å away, against 2.87 Å as it was laid. Parting the film just behind that layer wasn't calculated."]}, "run_times": ["search of a film's placings with PET-MAD (120 atoms): 107 s on 16 vCPUs (AMD EPYC).", "r²SCAN+rVV10 relaxation of a slab, 5 runs (48 to 120 atoms): 66 to 739 s each on 16 vCPUs (AMD EPYC, Intel Xeon)."]}